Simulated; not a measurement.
{"material": "amorphous ZrSiO₄", "defect": "La in place of Zr", "method": "These results are calculated by density functional theory, in the hybrid HSE06 unless a key names another functional. The film is modelled by 6 periodic cells, with no surface, which were chosen from 8 for a low energy, a wide gap and few dangling bonds. First the learned potential PET-MAD-S 1.6 quenched them from the melt at about 70 K/ps, with springs to keep hot anions from pairing. r²SCAN then aged each by keeping whichever of over 100 local disturbances lowered it, and r²SCAN+rVV10 relaxed it to zero stress. Plain r²SCAN then relaxed its atoms once more. Each site is a random Zr atom of a cell. The film only relaxes about the defect, and isn't melted or annealed with it, so an impurity that was there during growth may be bonded otherwise. Our plane-wave PAW DFT code relaxed each charge at fixed volume and spin, first in r²SCAN (500 eV) from distorted starts and from the neighbouring charges' structures, and then in HSE06 (450 eV) from the best of those, at Γ. Spin–orbit coupling and zero-point motion are left out. Charged cells have Kumagai and Oba's correction, and vertical levels that of Gake et al., both in our own code, with the film's dielectric constants from perturbation theory in r²SCAN, at Γ in one to three of its cells.", "known_error": "In our tests, mostly on vacancies, H and main-group guests in oxides and nitrides, a site's thermodynamic level in HSE06 moved by 0.05 eV in VASP at the same structures (root mean square), by 0.2 in a cell four times as large, and by 0.2 with 60% more starts, which moved a mean of six sites by 0.1. Most hardly moved, and a few by 1 eV or more. Those starts moved HSE06's vertical levels by 0.4 eV, and formation energies in both HSE06 and r²SCAN by 0.2, apart from two sites in Si₃N₄. Where we compared them, HSE06's gaps of such cells lay from about 1.5 eV under measured ones (SiO₂ and AlN) to about 1 over (Nb₂O₅), so whether a level near an edge is in a real film's gap isn't settled.", "check_against_measurements": "In HSE06, eleven vertical levels in amorphous oxides were 0.9 eV from measured absorption, photoemission and detrapping energies (root mean square), which misses our bar of 0.6, though an absorption also has the attraction that these leave out. The error in a change was 1.2 eV, against 2.1 for predicting none. HSE06's thermodynamic levels in two silicate glasses failed against redox potentials in melts: under 80% of pairs were in order, and changes were worse than predicting none. A melt compensates each charge and these cells don't, and the errors follow the defect's charge, by about 1 eV for each unit.", "definitions": "A level is the Fermi level at which two relaxed charges are equal in energy, whatever barrier lies between them. A vertical level keeps the atoms of its first charge, and has no attraction between electron and hole. Each method's edges are its own highest filled and lowest empty levels of the same cell with nothing added. They can be tail states, and they and the film's own traps can lie on the miscoordinated atoms that a fast quench leaves. U is the level at which a charge gains an electron less that at which it loses one. It is given only at sites where every carrier is on or beside the defect, and the spin on the La changes in both steps with no bond between anions made or broken, so its mean needn't be the difference of the mean levels. A carrier counts as spread if under about half of it lies in a sphere of 15 atoms' volume. So small a cell can't hold a shallow, hydrogen-like state. A state with no unpaired electron is spin-restricted. Each method has its own state of each charge, which is the lowest that it found, except that one with a spread carrier has to be 0.7 eV lower to count, and one with a carrier trapped elsewhere 0.5 eV. Charges that weren't tried can be lower, as the film itself can trap further carriers. A bond is any contact within 0.45 Å of the covalent radii's sum that no third atom bridges at over 80°. Formation energies have the Fermi level at the method's own valence edge, and exchange atoms with double hcp La and ω-Zr. They leave out what the glass itself gained, where undoing the defect shows a gain. If the La held all the change, its formal valence would be the charge plus 4. An atom's spin or share is that in its Voronoi cell.", "charges_tried": ["0", "−1"], "site": "6 of 6", "place_angstrom": [0.52, 5.55, 8.96], "bonds_of_the_Zr_that_was_there_in_r2scan": "O at 1.96, O at 1.99, O at 2.14, O at 2.15, O at 2.16, O at 2.22 Å", "the_host_cells_atoms_by_number_of_bonds_in_r2scan": {"O": {"2": 35, "3": 34, "4": 3}, "Si": {"4": 18}, "Zr": {"5": 2, "6": 10, "7": 6}}, "structure_before_relaxing_made_from_the_r2scan_host": {"lattice_angstrom": [[11.493, 0.127, -0.229], [0.129, 11.53, 0.532], [-0.223, 0.533, 11.874]], "positions_angstrom": {"O1": [0.69, 11.19, 5.48], "O2": [3.76, 3.92, 1.26], "O3": [10.2, 10.14, 3.83], "O4": [6.95, 8.45, 7.84], "O5": [6.27, 6.02, 8.61], "O6": [3.19, 11.39, 8.85], "O7": [3.93, 5.15, 7.48], "O8": [8.71, 8.94, 1.39], "O9": [8.44, 11.08, 5.5], "O10": [2.68, 10.1, 6.4], "O11": [10.08, 3.16, 7.82], "O12": [5.23, 7.72, 4.8], "O13": [10.98, 7.57, 9.25], "O14": [10.46, 5.07, 10.06], "O15": [11.54, 8.64, 5.4], "O16": [4.95, 1.86, 7.53], "O17": [3.82, 9.1, 10.24], "O18": [7.54, 11.36, 7.92], "O19": [10.24, 3.72, 0.63], "O20": [3.02, 7.05, 5.9], "O21": [3.48, 1.28, 5.2], "O22": [6.88, 4.84, 4.14], "O23": [6.75, 7.47, 2.42], "O24": [1.28, 9.05, 11.17], "O25": [6.57, 9.98, 9.75], "O26": [8.97, 4.36, 5.8], "O27": [11.13, 8.78, 13.45], "O28": [5.29, 3.03, 3.14], "O29": [2.55, 6.64, 0.9], "O30": [4.29, 5.33, 4.16], "O31": [8.18, 4.93, 10.75], "O32": [4.55, 6.66, 10.72], "O33": [1.39, 9.73, 3.57], "O34": [9.21, 3.63, 3.26], "O35": [4.28, 10.37, 4.34], "O36": [6.21, 10.03, 1.52], "O37": [0.1, 1.9, 9.8], "O38": [2.37, 0.59, 2.05], "O39": [9.17, 9.41, 8.63], "O40": [11.55, 9.71, 7.76], "O41": [2.96, 7.49, 3.36], "O42": [4.43, 7.83, 7.79], "O43": [8.82, 8.46, 5.57], "O44": [0.95, 11.07, 9.72], "O45": [5.23, 10.45, 7.42], "O46": [7.61, 9.39, 3.67], "O47": [5.19, 3.4, 5.66], "O48": [7.07, 6.38, 6.16], "O49": [8.57, 1.82, 6.14], "O50": [11.35, 6.31, 6.96], "O51": [7.18, 7.32, 10.57], "O52": [2.22, 6.84, 8.62], "O53": [2.78, 11.99, 0.08], "O54": [0.15, 0.36, 0.32], "O55": [9.56, 6.41, 0.81], "O56": [5.38, 3.83, 9.91], "O57": [4.55, 0.02, 10.54], "O58": [10.07, 11.45, 10.59], "O59": [1.4, 2.62, 0.62], "O60": [7.43, 3.57, 7.74], "O61": [6.29, 3.94, 0.83], "O62": [5.07, 1.53, 1.05], "O63": [3.18, 9.65, 1.08], "O64": [9.4, 2.46, 10.74], "O65": [1.08, 3.78, 8.33], "O66": [8.83, 6.71, 8.18], "O67": [0.55, 1.43, 7.18], "O68": [9.76, 8.74, 11.14], "O69": [8.99, 6.11, 3.79], "O70": [1.56, 5.66, 10.85], "O71": [0.67, 4.98, 2.42], "O72": [6.17, 1.0, 5.34], "Si73": [4.84, 1.78, 5.86], "Si74": [0.12, 2.5, 8.3], "Si75": [5.39, 4.18, 4.24], "Si76": [7.24, 8.97, 2.07], "Si77": [8.52, 4.61, 4.3], "Si78": [9.54, 4.05, 10.99], "Si79": [10.55, 1.3, 10.58], "Si80": [7.65, 9.83, 8.53], "Si81": [5.1, 3.08, 1.51], "Si82": [3.36, 6.64, 7.47], "Si83": [7.32, 6.81, 7.65], "Si84": [8.76, 3.23, 6.93], "Si85": [0.22, 9.81, 4.7], "Si86": [9.93, 8.02, 0.87], "Si87": [7.61, 0.58, 5.95], "Si88": [3.86, 6.85, 4.49], "Si89": [8.87, 9.81, 4.64], "Si90": [1.6, 1.04, 0.66], "Zr91": [2.65, 11.39, 4.5], "Zr92": [10.99, 9.79, 9.79], "Zr93": [1.9, 8.35, 1.93], "Zr94": [1.38, 11.11, 7.67], "Zr95": [9.2, 6.89, 10.25], "Zr96": [5.49, 4.02, 8.0], "Zr97": [1.93, 4.5, 0.93], "Zr98": [2.58, 10.75, 10.82], "Zr99": [4.62, 11.22, 1.19], "Zr100": [10.51, 8.03, 7.04], "Zr101": [10.24, 4.96, 2.11], "Zr102": [5.49, 8.12, 9.6], "Zr103": [6.39, 4.79, -0.94], "Zr104": [2.58, 7.43, 10.82], "Zr105": [4.42, 9.31, 6.1], "Zr106": [7.33, 7.28, 4.37], "Zr107": [5.13, 11.56, 9.09], "La108": [0.52, 5.55, 8.96]}}, "gap_in_hse06_ev": 5.68, "gap_in_r2scan_ev": 4.44, "levels": [{"charges": "0/−1", "above_valence_edge_in_hse06_ev": 1.51, "below_conduction_edge_in_hse06_ev": 4.17, "above_valence_edge_in_r2scan_ev": 0.69, "notes_on_hse06": ["Here the spin changes on the atoms beside the La, and hardly on the La itself."]}], "vertical_levels": [{"from_charge": "0", "to_charge": "−1", "above_valence_edge_in_hse06_ev": 3.34, "below_conduction_edge_in_hse06_ev": 2.34}, {"from_charge": "−1", "to_charge": "0", "above_valence_edge_in_hse06_ev": 0.19, "below_conduction_edge_in_hse06_ev": 5.49}], "states_in_hse06": [{"charge": "0", "unpaired_electrons": 1, "carriers": "on or beside the defect", "lowest_of_the_charges_tried_at_fermi_levels": "below 1.51 eV", "formation_energy_in_r2scan_ev": 3.01, "bonds_of_the_added_La": "O at 2.19, O at 2.33, O at 2.42, O at 2.44, O at 2.50, O at 2.59, O at 2.99 Å", "atoms_with_most_spin": [{"atom": "O50", "spin": 0.93, "from_the_added_atom_angstrom": 2.5, "bonds": "Zr at 2.05, La at 2.50 Å"}], "other_minima": [{"uncorrected_energy_over_this_in_hse06_ev": 0.43, "unpaired_electrons": 1}], "unpaired_electrons_tried_in_either_method": [1], "starts": {"HSE06": 3, "r²SCAN": 9}, "largest_force_ev_per_angstrom": 0.026, "relaxed_positions_of_atoms_that_moved_over_0.15_angstrom": {"O2": [3.71, 3.84, 1.41], "O9": [8.48, 11.29, 5.3], "O14": [10.45, 5.11, 10.42], "O18": [7.6, 11.32, 7.78], "O19": [9.86, 3.56, 0.83], "O26": [8.9, 4.48, 5.96], "O34": [9.27, 3.68, 3.48], "O38": [2.22, 0.63, 2.12], "O43": [8.76, 8.64, 5.63], "O50": [11.09, 6.31, 6.57], "O52": [2.23, 6.99, 8.59], "O65": [1.22, 3.33, 7.95], "O67": [0.1, 1.1, 7.11], "O70": [1.79, 5.56, 10.86], "Si74": [0.04, 2.29, 8.17], "Si77": [8.52, 4.7, 4.43], "Si78": [9.43, 4.01, 11.12], "Zr100": [10.38, 8.16, 7.1], "La108": [0.6, 5.21, 8.88]}}, {"charge": "−1", "unpaired_electrons": 0, "lowest_of_the_charges_tried_at_fermi_levels": "above 1.51 eV", "formation_energy_in_r2scan_ev": 3.7, "correction_included_in_hse06_ev": 0.06, "bonds_of_the_added_La": "O at 2.23, O at 2.26, O at 2.40, O at 2.47, O at 2.48, O at 2.62, O at 2.95 Å", "unpaired_electrons_tried_in_either_method": [0], "starts": {"HSE06": 1, "r²SCAN": 7}, "largest_force_ev_per_angstrom": 0.039, "relaxed_positions_of_atoms_that_moved_over_0.15_angstrom": {"O2": [3.71, 3.82, 1.39], "O14": [10.45, 5.07, 10.44], "O19": [9.83, 3.54, 0.84], "O26": [8.89, 4.44, 5.95], "O31": [8.1, 4.82, 10.68], "O34": [9.24, 3.64, 3.47], "O40": [11.65, 9.56, 7.8], "O50": [11.31, 6.34, 6.74], "O65": [1.23, 3.22, 7.92], "O67": [0.02, 1.0, 7.15], "O70": [1.77, 5.55, 10.87], "O71": [0.58, 4.87, 2.34], "Si74": [0.03, 2.22, 8.18], "Si78": [9.42, 3.98, 11.13], "Zr94": [1.33, 10.97, 7.66], "La108": [0.58, 5.16, 8.81]}}]}